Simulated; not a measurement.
{"formula": "LaCrB4", "space_group": "Pbam", "property": "orbital make-up of the electronic states", "method": {"name": "r²SCAN, with Löwdin's projections of the states", "program": "our DFT code", "known_error": "In our tests on 61 crystals, our DFT code and VASP agreed within 0.05 eV on a centre and 1 point on a share nine times in ten, but another choice of orbitals often changes a share by 10 to 60% of itself, and typically moves a centre by 0.1 eV, or by 0.3 for an early metal's d and 0.7 for a metal's p."}, "notes": ["Our DFT code projects the states on free atoms' orbitals, made orthogonal by Löwdin's method, and our own script averages over energy, so counts and shares are approximate.", "A shell's centre is the mean energy of the middle 80% of its filled states, over all its element's atoms, and its marks are the means around their 10% and 90% points. Its count includes its share of the bonds, so a formally empty shell has one too.", "Energies are from the Fermi level, and states are counted down to −12 eV, or −17 for La 5d, Cr 3d and B 2p. A shell may have gaps between its marks, so its centre is a mean and needn't be a level. Weight in a distant band can pull a mark far out, and the centre too.", "Densities of states are of both spins, and are converged to about 5%, except beside narrow peaks and in dips. Those at the Fermi level are averaged over about 0.1 eV, so beside a steep edge they take in its tail.", "The rest of the states lies in shells that aren't named, such as most elements' outer s, or in no orbital, as between the atoms. Most metals' empty p shells aren't projected on, so their neighbours' counts and shares take in part of that weight.", "The d shell of La is wide enough to take in part of the neighbours' states, so its weight in the filled states and at the Fermi level can be too high.", "The f shell of La is empty in the free atom, so its count is mixed in from other states, and its weight in the filled states and at the Fermi level depends much on the projection.", "The remaining notes are on the crystal's structure and ground state.", "r²SCAN puts the magnetic metals Cr, Fe and Co too low in energy beside many of their compounds, so one that has been made can seem unstable, most of all where that element is among its competing phases.", "r²SCAN can give a metal moments that are too large, or that the real one lacks, and can choose the wrong order."], "values": {"filled_shells": {"La 5d": {"electrons_per_atom": 2.1, "centre_eV": -3.83, "lower_mark_eV": -9.4, "upper_mark_eV": -0.9}, "La 4f": {"electrons_per_atom": 0.2, "centre_eV": -2.53, "lower_mark_eV": -6.4, "upper_mark_eV": -0.8}, "Cr 3d": {"electrons_per_atom": 4.9, "centre_eV": -2.43, "lower_mark_eV": -5.8, "upper_mark_eV": -1.0}, "B 2p": {"electrons_per_atom": 2.5, "centre_eV": -4.0, "lower_mark_eV": -10.2, "upper_mark_eV": -1.5}}, "states_at_the_fermi_level_per_eV_per_atom": 0.051, "mean_states_per_eV_per_atom_in_ranges_from_the_fermi_level": {"−1.5 to 0 eV": 0.28, "−0.3 to 0 eV": 0.11, "0 to 0.3 eV": 0.055, "0 to 1.5 eV": 0.36}, "shares_at_the_fermi_level_percent": {"La 5d": 38, "Cr 3d": 36, "B 2p": 17, "La 4f": 3, "the rest": 5}, "states_at_the_fermi_level_per_eV_per_atom_of_its_element": {"La 5d": 0.12, "La 4f": 0.011, "Cr 3d": 0.11, "B 2p": 0.013}}, "structure": {"cell": {"a": 6.135, "b": 11.88, "c": 3.624}, "sites": [["La", "4g", 0.121, 0.152, 0], ["Cr", "4g", 0.1234, 0.4184, 0], ["B", "4h", 0.0238, 0.6854, 0.5], ["B", "4h", 0.1102, 0.5445, 0.5], ["B", "4h", 0.1458, 0.9669, 0.5], ["B", "4h", 0.2274, 0.8196, 0.5]], "relaxed_in": "r²SCAN", "starting_structure": "a guess, made by putting other elements into another crystal's structure, and relaxing or resizing it with learned potentials"}, "ground_state": {"method": "r²SCAN", "program": "our DFT code", "energy_above_hull_meV_per_atom": 39, "magnetic_order": "antiferromagnetic"}, "notes_on_the_results": {"notes": ["Within 1.5 eV of the Fermi level the density of states, per eV and atom and averaged over about 0.1 eV, is highest (0.63) at −1.35 eV. Within 1.5 eV of the Fermi level it is lowest (0.041) at +0.05 eV."]}, "run_times": {"this_property": ["Our DFT code, r²SCAN single point with density of states (24 atoms, 180 k-points, 1,188-point k-mesh for the density of states, spin-polarised): 3.1 min on 16 vCPUs (AMD EPYC)."]}}